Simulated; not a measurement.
{"property": "adsorption energy", "adsorbate": "HBr", "adsorbate_name": "hydrogen bromide", "adsorbate_formula": "HBr", "surface": "bare Rh(111)", "series": ["Adsorption of the hydrides of Ge, As, Se and Br on bare Rh(111), changing the element", "Adsorption of the hydrogen halides on bare Rh(111), changing the halogen", "Adsorption of HBr on the close-packed faces of bare metals, changing the metal"], "definition": "The energy of the slab with one adsorbate, less those of the relaxed clean slab and the free adsorbate, so that a negative one means binding. It has no zero-point, thermal or spin–orbit term.", "method": "Plane-wave PAW DFT, with a dipole correction and Gaussian smearing of 0.2 eV, extrapolated to none. r²SCAN+rVV10 relaxed the slabs at a cutoff of 570 eV with a shifted 2×2 mesh, and their energies are single points with a Γ-centred 3×3 mesh. rev-vdW-DF2, vdW-DF2 and RPBE each relaxed the lowest structure and its references again, with no search of its own (so a looser form may be lower in it) and with the slab scaled to its own lattice, at 510 eV (570 for vdW-DF2). The free adsorbate is in a box, at Γ with 0.01 eV of smearing. The DFT code's cutoffs are the middle of a smooth edge, and its single points have its search for lower electronic states. The slab's runs have no spin, though r²SCAN+rVV10 would lower the clean one's free energy at this smearing by 0.10 eV by making it magnetic, which is probably an artefact.", "slab": "The slab was cut from the bulk crystal, with 4 atomic layers. The lowest 2 are held at the bulk's places. Its cell has 64 Rh, and one adsorbate on one side, which is 1.01 per nm².", "search": "The learned potential PET-MAD with D3 and another learned potential proposed poses from 208 starts and 24 further moves. DFT took a few steps in 12 trials, and went on to relax 7. The search was for the whole molecule, and didn't look for its reactions, whose products may lie much lower. Starts were put in contact, so a barrier may lie between the gas and a structure here.", "known_errors": "Against 16 measured energies of NH₃ and small organic molecules on Cu, Ag, Au and Pt, r²SCAN+rVV10 failed our check. It missed them by 0.22 eV on average (31% of their mean), always binding too strongly, and changes between like cases by 0.22 eV (42%). The other methods' errors in the energies were 11% in rev-vdW-DF2, 34% in vdW-DF2 and 55% in RPBE (4 cases). None of those adsorbates had Br. Against the RPA on its own structures, on Cu, Ru, Mo and TiN, r²SCAN+rVV10 bound molecules more strongly by 0.42 eV on average (44%, in 38 cases), and atoms and radicals by 0.45 eV (12%, in 17). rev-vdW-DF2 did so by 21% and 13%. In 70 random cases, two searches that were at least as thorough as this one differed by over 0.05 eV in five (by up to 1.2 eV, or about 50%), and in a sixth only one of them found a minimum with the molecule whole. So a lower structure is missed in a few per cent or more. In 25 cases, 1.3 to 2 times the area moved the energy by 0.02 eV on average (1%), and 0.19 at most. On ten metallic faces two more held layers moved CO's and O's energies by 0.06 eV on average (2%), and by 0.13 at most.", "adsorption_energy_eV": {"r²SCAN+rVV10": -0.57, "rev-vdW-DF2": -0.46, "vdW-DF2": -0.27, "RPBE": 0.02}, "agreement": "The functionals disagree on the sign, which is negative only in r²SCAN+rVV10, rev-vdW-DF2 and vdW-DF2. They span 0.59 eV, or 104% of r²SCAN+rVV10's value.", "lower_product_from_another_start": {"about": "So in r²SCAN+rVV10 the whole adsorbate is at best metastable. The barrier to this wasn't calculated and may be high, and other products may lie lower.", "binding": "It is split into Br (bonded to the surface's Rh) and H (bonded to the surface's Rh). Within the adsorbate 1 Br–H bond opened.", "energy_from_the_same_zero_eV": {"r²SCAN+rVV10": -2.5, "rev-vdW-DF2": -2.23, "vdW-DF2": -1.6, "RPBE": -1.57}}, "in_r²SCAN+rVV10": {"geometry": {"about": "A bond here is a distance within 0.4 Å of the sum of two covalent radii, or 0.3 Å with H.", "binding": "Its Br is bonded to 1 Rh of the surface.", "bonds_to_the_surface": {"adsorbate Br to surface Rh": {"ang": [2.57], "bond_index_ICOBI": [0.25]}}, "height_of_its_lowest_Br_over_the_outermost_Rh_ang": 2.65, "its_most_changed_bonds_free_and_adsorbed_ang": {"Br–H": [[1.418, 1.439]]}, "largest_move_in_the_slab_but_for_H_ang": {"Rh": 0.08}, "shortest_distance_to_its_periodic_images_ang": 9.29}, "parts_of_the_energy_eV": {"straining_the_slab": 0.04, "straining_the_adsorbate": 0.01, "joining_the_two_in_those_shapes": -0.62}, "rVV10's_term_within_the_whole_eV": -0.23, "bader_charges_e": {"net_on_the_adsorbate's_atoms": 0.11, "at_its_closest_bonds_before_and_after": {"adsorbate Br": [-0.13, -0.05], "surface Rh": [-0.06, 0.0]}}, "dipole_of_the_free_adsorbate_debye": 0.83, "work_function_clean_and_covered_eV": [5.23, 4.66], "d_band_centre_of_the_clean_site_from_the_fermi_level_eV": {"Rh": -1.91}, "vibrations": {"about": "Harmonic and unscaled. The slab is fixed but for atoms bonded to the adsorbate (unless 6.5 or more times as heavy as their partner), so some modes are partly the slab's. The zero-point change is with all of it fixed. The adsorbed list has only modes with over 12% of their kinetic energy on the adsorbate. Modes against the surface are rough, and those under 100 cm⁻¹ aren't listed.", "free_per_cm": [2640], "adsorbed_per_cm": [2425, 328, 157], "change_of_zero_point_energy_on_adsorption_eV": 0.02}, "structure": {"about": "In Å, from the slab's nearest atom, with z along the outward normal.", "cell_ang": [[10.714, 0.0, 0.0], [-5.357, 9.279, 0.0], [0.0, 0.0, 23.0]], "adsorbate": ["Br -0.02 0.02 2.57", "H 0.70 1.26 2.73"], "nearest_atoms_of_the_slab": ["Rh 0.00 0.00 0.00", "Rh 1.35 2.34 -0.09", "Rh -1.35 2.34 -0.08", "Rh 2.70 0.00 -0.08", "Rh -2.70 0.00 -0.08", "Rh -1.35 -2.33 -0.08", "Rh 1.35 -2.34 -0.08", "Rh 0.00 4.64 -0.08", "Rh 4.02 2.32 -0.08", "Rh 2.68 4.64 -0.08"]}}, "as_the_other_functionals_relaxed_it": {"rev-vdW-DF2": {"lattice_longer_by_percent": 0.6, "bond_from_its_Br_to_Rh_ang": 2.6}, "vdW-DF2": {"lattice_longer_by_percent": 4.3, "bond_from_its_Br_to_Rh_ang": 2.94}, "RPBE": {"lattice_longer_by_percent": 1.7, "bond_from_its_Br_to_Rh_ang": 2.82}}, "orbital_levels_from_the_vacuum_eV": {"about": "An empty level within 1.2 eV of the vacuum is left out.", "r²SCAN+rVV10": {"free_adsorbate": {"highest_filled": -7.74}}}, "runs_below": "They are those on the slab with its adsorbate, and any that ran out of memory. The references' had like inputs, and are left out with their warnings. The first steps were stopped after six on purpose, which the DFT code can call a failure.", "run_times": ["relaxations with a learned potential, and not DFT (66 atoms): 12 s on one shared H100.", "search for poses with the learned potential PET-MAD-S 1.6.0 and D3 (66 atoms): 718 s on 16 vCPUs (AMD EPYC).", "r²SCAN+rVV10 first steps from several poses in the DFT code, 4 runs (66 atoms): 481 to 1,026 s each on 8 vCPUs (AMD EPYC, Intel Xeon).", "r²SCAN+rVV10 relaxation, 4 runs (66 atoms): 102 to 611 s each on 8 vCPUs (AMD EPYC, Intel Xeon).", "r²SCAN+rVV10 forces at displaced structures, for vibrations, in the DFT code, 2 runs (66 atoms): 777 to 959 s each on 8 vCPUs (AMD EPYC).", "r²SCAN+rVV10 single point, 4 runs (66 atoms): 265 to 1,609 s each on 8 vCPUs (AMD EPYC, Intel Xeon).", "rev-vdW-DF2 relaxation, 2 runs (66 atoms): 110 to 129 s each on 8 vCPUs (AMD EPYC, Intel Xeon).", "rev-vdW-DF2 single point, 2 runs (66 atoms): 149 to 204 s each on 8 vCPUs (Intel Xeon).", "vdW-DF2 relaxation, 2 runs (66 atoms): 101 to 135 s each on 8 vCPUs (AMD EPYC, Intel Xeon).", "vdW-DF2 single point, 2 runs (66 atoms): 75 to 138 s each on 8 vCPUs (AMD EPYC, Intel Xeon).", "RPBE relaxation, 2 runs (66 atoms): 158 to 202 s each on 8 vCPUs (Intel Xeon).", "RPBE single point, 2 runs (66 atoms): 63 to 117 s each on 8 vCPUs (AMD EPYC, Intel Xeon)."]}